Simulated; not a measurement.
{"formula": "SrPdSn2", "space_group": "Cmcm", "property": "orbital make-up of the electronic states", "method": {"name": "r²SCAN, with Löwdin's projections of the states", "program": "our DFT code", "known_error": "In our tests on 61 crystals, our DFT code and VASP agreed within 0.05 eV on a centre and 1 point on a share nine times in ten, but another choice of orbitals often changes a share by 10 to 60% of itself, and typically moves a centre by 0.1 eV, or by 0.3 for an early metal's d and 0.7 for a metal's p."}, "notes": ["Our DFT code projects the states on free atoms' orbitals, made orthogonal by Löwdin's method, and our own script averages over energy, so counts and shares are approximate.", "A shell's centre is the mean energy of the middle 80% of its filled states, over all its element's atoms, and its marks are the means around their 10% and 90% points. Its count includes its share of the bonds, so a formally empty shell has one too.", "Energies are from the Fermi level, and states are counted down to −12 eV, or −17 for Sn 5s and Sn 5p. A shell may have gaps between its marks, so its centre is a mean and needn't be a level. Weight in a distant band can pull a mark far out, and the centre too.", "Densities of states are of both spins, and are converged to about 5%, except beside narrow peaks and in dips. Those at the Fermi level are averaged over about 0.1 eV, so beside a steep edge they take in its tail.", "The rest of the states lies in shells that aren't named, such as most elements' outer s, or in no orbital, as between the atoms. Most metals' empty p shells aren't projected on, so their neighbours' counts and shares take in part of that weight.", "The empty d shell of Sr is projected on for the shares, and not for the counts.", "The d shell of Sr is wide enough to take in part of the neighbours' states, so its weight at the Fermi level can be too high.", "These states are calculated without spin–orbit coupling, which would split Sn 5p."], "structure": {"cell": {"a": 4.444, "b": 12.043, "c": 7.619}, "sites": [["Sr", "4c", 0, 0.061, 0.25], ["Pd", "4c", 0, 0.79, 0.25], ["Sn", "8f", 0, 0.3454, 0.05]], "relaxed_in": "r²SCAN", "starting_structure": "a calculated one from the Alexandria database"}, "values": {"filled_shells": {"Pd 4d": {"electrons_per_atom": 9.4, "centre_eV": -3.47, "lower_mark_eV": -4.7, "upper_mark_eV": -2.1}, "Sn 5s": {"electrons_per_atom": 1.6, "centre_eV": -7.31, "lower_mark_eV": -9.5, "upper_mark_eV": -2.2}, "Sn 5p": {"electrons_per_atom": 3.0, "centre_eV": -2.76, "lower_mark_eV": -6.1, "upper_mark_eV": -0.6}}, "states_at_the_fermi_level_per_eV_per_atom": 0.31, "mean_states_per_eV_per_atom_in_ranges_from_the_fermi_level": {"−1.5 to 0 eV": 0.43, "−0.3 to 0 eV": 0.32, "0 to 0.3 eV": 0.34, "0 to 1.5 eV": 0.39}, "shares_at_the_fermi_level_percent": {"Sn 5p": 51, "Sr 4d": 23, "Pd 4d": 12, "Sn 5s": 8, "the rest": 7}, "states_at_the_fermi_level_per_eV_per_atom_of_its_element": {"Sr 4d": 0.28, "Pd 4d": 0.15, "Sn 5s": 0.052, "Sn 5p": 0.32}}, "ground_state": {"method": "r²SCAN", "program": "our DFT code", "energy_above_hull_meV_per_atom": 9, "magnetic_order": "none"}, "notes_on_the_results": {"notes": ["Within 1.5 eV of the Fermi level the density of states, per eV and atom and averaged over about 0.1 eV, is highest (0.82) at the upper end of that range. Within 1.5 eV of the Fermi level it is lowest (0.29) at +0.65 eV.", "The remaining notes are on the crystal's structure and ground state.", "The crystal lies 9 meV per atom above another structure of this formula, one built by analogy with a form of SrNiSn₂, in space group Cmcm too but with its atoms arranged differently."]}, "run_times": {"this_property": ["Our DFT code, r²SCAN single point with density of states, 2 runs (8 atoms, 405 k-points, 2,304-point k-mesh for the density of states): 30 to 33 s each on 16 vCPUs (AMD EPYC).", "Of these, the runs added for the analysis of the shells (methods run: r²SCAN) used 8.8 vCPU-minutes.", "Of these, the runs added for the analysis of the Fermi level (methods run: r²SCAN) used 8.0 vCPU-minutes.", "A calculation may also rest on runs that weren't added for it."]}}